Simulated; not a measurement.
{"formula": "Ag2MgGaS4", "space_group": "I-4", "property": "band gap", "method": {"name": "HSE06, without phonons or spin–orbit coupling", "program": "dft", "known_error": "In our tests HSE06 and r²SCAN disagreed on which magnets are half-metals, as on Co₂MnSi and Co₂FeSi, and we have no test of one spin's gap against measurement."}, "notes": ["HSE06 exaggerates a metal's splitting of the spins, and can make a half-metal of one that really has no such gap, or no moments.", "The calculation keeps the crystal's symmetry, so it could miss a gap that needs orbitals or charges to order, or atoms to pair."], "caution": "Some of these results are doubtful; see the notes after them.", "values": {"band_gap_eV": 0.0, "gap_of_one_spin_eV": 2.88, "sizes_of_the_largest_moments_within_atomic_spheres_μB": {"Ag": 0.17, "S": 0.12}}, "structure": {"cell": {"a": 5.734, "c": 10.816}, "sites": [["Ag", "2a", 0, 0, 0], ["Ag", "2c", 0, 0.5, 0.25], ["Mg", "2b", 0, 0, 0.5], ["Ga", "2d", 0, 0.5, 0.75], ["S", "8g", 0.227, 0.2637, 0.6308]], "relaxed_in": "r²SCAN", "starting_structure": "a calculated one from the Alexandria database"}, "ground_state": {"method": "r²SCAN", "program": "dft", "energy_above_hull_meV_per_atom": 89, "band_gap_eV": 0.0, "magnetic_order": "ferromagnetic", "kind_of_order_is_decided_in_this_method": false}, "notes_on_the_results": {"notes": ["It is a half-metal in HSE06: the majority spin has a gap of 2.88 eV, with the Fermi level about 0.1 eV above the gap's lower edge.", "In r²SCAN it isn't a half-metal.", "HSE06's run for the gap ends with other moments than the ground state's: the net moment per formula unit goes from 0.53 to 1.00 μB.", "The remaining notes are on the crystal's structure and ground state.", "The magnetic order is undecided, since the lowest states are too close to rank with confidence. DFT often gives a metal weak moments that the real one lacks, so this one's may not be real."]}, "run_times": {"this_property": ["HSE06 single point with band energies (8 atoms, 5×5×5 k-mesh, bands at 9 k-points, spin-polarised): 41 s on 16 vCPUs (AMD EPYC).", "PBEsol+U single point (8 atoms, 16 k-points, spin-polarised): 5 s on 4 vCPUs (AMD EPYC).", "HSE06 single point (8 atoms, 5×5×5 k-mesh, spin-polarised): 47 s on 16 vCPUs (AMD EPYC).", "Together these used 24 vCPU-minutes."]}}